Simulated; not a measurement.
{"formula": "Cu2TaGe", "space_group": "P4/mmm", "property": "relaxed structure and formation energy", "method": {"name": "r²SCAN", "program": "dft", "known_error": "On alloys and other crystals with few anions or none in our tests, it missed measured formation enthalpies by 0.05 eV per atom and volumes by 1.5% on average. Its competing phases and elements may have used any of our builds. Put on one zero, their energies agreed within 0.13 meV per atom in nine of ten, but about one magnetic run in fifty ended in another state."}, "notes": ["A learned potential took the relaxation's first steps, and DFT finished it. No distortion of lower symmetry was looked for, except any that an order of spins or orbitals brings, so the crystal may be unstable against one.", "The values with spin–orbit coupling rest on a further run, with no atom moved. All the others leave it out.", "The hull is built from a list of measured and predicted phases of these elements, in the same method. Most of those were relaxed by a learned potential and then loosely by DFT, which in a few left the potential's cell as it was.", "In our tests the cohesive energies of 22 transition metals missed by 0.4 eV per atom on average, and a compound carries its elements' errors in proportion.", "The states at the Fermi level are averaged over about 0.1 eV.", "The formation energy is relative to fcc Cu, bcc Ta and diamond Ge.", "Our list of phases has no other structure of this formula, so none was compared."], "values": {"formation_energy_eV_per_atom": -0.063, "energy_above_hull_meV_per_atom": 120, "cohesive_energy_eV_per_atom": 4.97, "band_gap_eV": 0.0, "states_at_fermi_level_per_eV_per_atom": 0.33, "unenhanced_sommerfeld_coefficient_mJ_per_K2_per_mol_of_atoms": 0.77, "density_g_per_cm3": 11.33, "volume_Å3_per_atom": 13.94, "magnetic_order": "none", "formation_energy_with_spin_orbit_eV_per_atom": -0.06, "band_gap_with_spin_orbit_eV": 0.0, "states_at_fermi_level_with_spin_orbit_per_eV_per_atom": 0.33, "dimensions_of_bonding": 3, "is_polar": false, "nearest_neighbours_Å": {"Cu–Cu": 2.65, "Ta–Ge": 2.65}, "neighbours": {"Cu": "4 Cu at 2.65 Å, 4 Ta at 2.73 Å and 4 Ge at 2.73 Å [cuboctahedron]", "Ta": "4 Ge at 2.65 Å and 8 Cu at 2.73 Å [cuboctahedron]", "Ge": "4 Ta at 2.65 Å and 8 Cu at 2.73 Å [cuboctahedron]"}, "shortest_distances_of_other_pairs_Å": {"Ta–Ta": 3.74, "Ge–Ge": 3.74}, "lowest_mixture_of_other_formulas": [{"formula": "Ta5Cu4Ge4", "space_group": "I4/m", "share_of_atoms": 0.65, "formation_energy_eV_per_atom": -0.282, "structure_is_by_analogy": true}, {"formula": "Cu", "share_of_atoms": 0.3}, {"formula": "Ge", "share_of_atoms": 0.05}], "energy_above_that_mixture_meV_per_atom": 120}, "structure": {"cell": {"a": 3.743, "c": 3.982}, "sites": [["Cu", "2e", 0, 0.5, 0.5], ["Ta", "1a", 0, 0, 0], ["Ge", "1c", 0.5, 0.5, 0]], "relaxed_in": "r²SCAN", "before_relaxation": {"source": "a calculated one from the Alexandria database", "space_group": "P4/mmm", "cell": {"a": 3.776, "c": 4.027}, "sites": [["Cu", "2e", 0, 0.5, 0.5], ["Ta", "1a", 0, 0, 0], ["Ge", "1c", 0.5, 0.5, 0]]}}, "notes_on_the_results": {"notes": ["No lower state came from starting with parallel or opposed spins."]}, "run_times": {"relaxation_and_ground_state": ["The learned potential PET-MAD, first guess at the structure, which DFT may not use (4 atoms): 12 s on 4 vCPUs (AMD EPYC).", "r²SCAN single point, 11 runs: from 5 s (4 atoms, 588 k-points, light settings) to 12 s (8 atoms, 320 k-points, spin-polarised, light settings) on 4 vCPUs (Intel Xeon), summing to 88 s.", "r²SCAN relaxation (4 atoms, 686 k-points, 5 steps): 16 s on 4 vCPUs (Intel Xeon).", "r²SCAN relaxation (4 atoms, 3,718 k-points, 4 steps): 6 s on 16 vCPUs (AMD EPYC).", "r²SCAN single point with band energies (4 atoms, 768 k-points, bands at 343 k-points): 11 s on 4 vCPUs (Intel Xeon).", "r²SCAN single point with density of states (4 atoms, 2,662 k-points): 16 s on 4 vCPUs (Intel Xeon).", "r²SCAN+SOC single point with density of states (4 atoms, 2,662 k-points): 24 s on 16 vCPUs (Intel Xeon).", "Together these used 18 vCPU-minutes."]}}